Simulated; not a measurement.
{"formula": "Ag3SeF", "space_group": "R3", "property": "elastic stiffness", "method": {"name": "r²SCAN, from the stresses under strains of about 1% with the atoms relaxed, at 0 K", "program": "dft", "known_error": "In our tests of r²SCAN on semiconductors and insulators without moments, the bulk modulus was typically 6% from the measured one (167 crystals), and the shear modulus 4%, mostly too high (57)."}, "notes": ["The constants are the independent ones, in Voigt's notation, with x along a and y in the plane of a and b.", "The first three moduli are a polycrystal's, as Hill's means of Reuss's and Voigt's bounds, and they give the sound speeds and the Debye temperature. The hydrostatic bulk modulus is a single crystal's, in the limit of zero pressure. The minimum conductivity is Cahill's estimate of what vibrations alone would carry in the same solid fully disordered, at high temperature, and isn't the crystal's.", "An elastically stable crystal can still have unstable vibrations.", "The remaining notes are on the crystal's structure and ground state.", "r²SCAN puts Cu's and Ag's filled d levels too high, so such a compound's gap is typically 0.6 to 1.1 eV too narrow, and can close."], "values": {"bulk_modulus_GPa": 44.9, "shear_modulus_GPa": 11.2, "young_modulus_GPa": 31.0, "poisson_ratio": 0.38, "elastically_stable": true, "elastic_constants_GPa": {"C11": 76.2, "C12": 52.7, "C13": 34.5, "C33": 42.8, "C44": 12.2, "C14": 4.0, "C15": -2.2}, "density_g_per_cm3": 6.93, "hydrostatic_bulk_modulus_GPa": 41.0, "bulk_modulus_bounds_GPa": [41.0, 48.7], "shear_modulus_bounds_GPa": [10.3, 12.1], "universal_anisotropy_index": 1.1, "bulk_over_shear_modulus": 4.0, "young_moduli_along_x_y_z_GPa": [31.5, 31.5, 24.3], "linear_compressibilities_along_x_y_z_per_TPa": [2.65, 2.65, 19.1], "longitudinal_sound_speed_km_per_s": 2.94, "transverse_sound_speed_km_per_s": 1.27, "mean_sound_speed_km_per_s": 1.44, "debye_temperature_K": 157, "minimum_lattice_thermal_conductivity_W_per_m_K": 0.41}, "structure": {"cell": {"a": 6.363, "c": 8.648}, "sites": [["Ag", "9b", 0.0249, 0.2753, 0], ["Se", "3a", 0, 0, 0.7688], ["F", "3a", 0, 0, 0.3566]], "relaxed_in": "r²SCAN", "starting_structure": "a calculated one, made by putting other elements into a structure from the Materials Project or the Crystallography Open Database and relaxing it with the learned potential PET-OMat"}, "ground_state": {"method": "r²SCAN", "program": "dft", "energy_above_hull_meV_per_atom": 42, "magnetic_order": "none"}, "notes_on_the_results": {"notes": ["The remaining notes are on the crystal's structure and ground state.", "The crystal lies 42 meV per atom above another structure of this formula, one from OQMD in space group P2_1/c."]}, "run_times": {"this_property": ["r²SCAN relaxation in a fixed cell for the elastic constants, 5 runs (5 atoms, 648 k-points): from 11 s (1 step) to 76 s (5 steps) on 16 vCPUs, summing to 3.6 min.", "r²SCAN single point for the elastic constants (5 atoms, 648 k-points): 12 s on 4 vCPUs (Intel Xeon).", "Together these used 58 vCPU-minutes."]}}